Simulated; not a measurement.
{"formula": "RbSb", "space_group": "P2_12_12_1", "property": "the gap and the moments in a hybrid functional", "method": {"name": "a hybrid functional, starting from the crystal as relaxed in r²SCAN+rVV10", "program": "dft", "settings": {"hybrid": "PBE0"}, "run_in": "PBE0", "as_run": ["The DFT code calculated the crystal as relaxed in r²SCAN+rVV10, with no atom moved, in PBE0, which has 25% exact exchange at every range, with the rest of exchange and correlation from PBE."], "in_general": "Bands and any moments are made self-consistent in the hybrid from the ground state's magnetic order, with atoms held and without spin–orbit coupling. The less a crystal screens, the more exact exchange it needs. In our tests against 125 nonmagnetic solids' measured gaps, HSE06 was mostly nearer where PBE0 gave under 5 eV, which averaged 0.5 too wide. PBE0 was nearer above. Beyond 6.5 eV both fell short. The DFT code gives the levels and the moments, and our own scripts find the band edges among them."}, "notes": ["The DFT code calculated the crystal as relaxed in r²SCAN+rVV10, with no atom moved, in PBE0, which has 25% exact exchange at every range, with the rest of exchange and correlation from PBE."], "structure": {"cell": {"a": 7.188, "b": 7.288, "c": 12.781}, "sites": [["Rb", "4a", 0.0909, 0.101, 0.4177], ["Rb", "4a", 0.1756, 0.3388, 0.7844], ["Sb", "4a", 0.0891, 0.554, 0.533], ["Sb", "4a", 0.177, 0.1694, 0.1214]], "relaxed_in": "r²SCAN+rVV10", "starting_structure": "a measured one from the Crystallography Open Database"}, "values": {"band_gap_by_PBE0_in_eV": 1.76}, "notes_on_the_results": {"notes": ["Band gap (PBE0): 1.76 eV, direct, at Γ. r²SCAN+rVV10's own gap is 0.84 eV, and direct."]}, "run_times": {"this_calculation": ["PBE0 single point (16 atoms, 24 k-points): 28 s on 32 vCPUs (AMD EPYC).", "PBE0 single point with band energies (16 atoms, 24 k-points, bands at 2 k-points): 36 s on 32 vCPUs (AMD EPYC).", "Together these used 34 vCPU-minutes."]}}